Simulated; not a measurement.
{"formula": "RuAuZn", "space_group": "P4/nmm", "property": "orbital make-up of the electronic states", "method": {"name": "r²SCAN, with Löwdin's projections of the states", "program": "our DFT code", "known_error": "In our tests on 61 crystals, our DFT code and VASP agreed within 0.05 eV on a centre and 1 point on a share nine times in ten, but another choice of orbitals often changes a share by 10 to 60% of itself, and typically moves a centre by 0.1 eV, or by 0.3 for an early metal's d and 0.7 for a metal's p."}, "notes": ["Our DFT code projects the states on free atoms' orbitals, made orthogonal by Löwdin's method, and our own script averages over energy, so counts and shares are approximate.", "A shell's centre is the mean energy of the middle 80% of its filled states, over all its element's atoms, and its marks are the means around their 10% and 90% points. Its count includes its share of the bonds, so a formally empty shell has one too.", "In our tests against measurement (in arXiv:1505.05245 and arXiv:2007.11150), r²SCAN put the d states of Zn and Cd 1.6 to 3.2 eV too high.", "Energies are from the Fermi level, and states are counted down to −12 eV, or −17 for Zn 3d. A shell may have gaps between its marks, so its centre is a mean and needn't be a level. Weight in a distant band can pull a mark far out, and the centre too.", "Densities of states are of both spins, and are converged to about 5%, except beside narrow peaks and in dips. Those at the Fermi level are averaged over about 0.1 eV, so beside a steep edge they take in its tail.", "The rest of the states lies in shells that aren't named, such as most elements' outer s, or in no orbital, as between the atoms. Most metals' empty p shells aren't projected on, so their neighbours' counts and shares take in part of that weight.", "These states are calculated without spin–orbit coupling, which would split Au 5d."], "structure": {"origin_choice": 2, "cell": {"a": 2.8, "c": 11.422}, "sites": [["Ru", "2c", 0.25, 0.25, 0.071], ["Au", "2c", 0.25, 0.25, 0.3996], ["Zn", "2c", 0.25, 0.25, 0.7703]], "relaxed_in": "r²SCAN", "starting_structure": "a calculated one from the Alexandria database"}, "values": {"filled_shells": {"Ru 4d": {"electrons_per_atom": 7.4, "centre_eV": -2.85, "lower_mark_eV": -5.3, "upper_mark_eV": -0.7}, "Au 5d": {"electrons_per_atom": 9.8, "centre_eV": -4.72, "lower_mark_eV": -6.8, "upper_mark_eV": -2.9}, "Zn 3d": {"electrons_per_atom": 10.0, "centre_eV": -7.42, "lower_mark_eV": -7.8, "upper_mark_eV": -6.5}}, "states_at_the_fermi_level_per_eV_per_atom": 0.44, "mean_states_per_eV_per_atom_in_ranges_from_the_fermi_level": {"−1.5 to 0 eV": 0.57, "−0.3 to 0 eV": 0.48, "0 to 0.3 eV": 0.43, "0 to 1.5 eV": 0.5}, "shares_at_the_fermi_level_percent": {"Ru 4d": 68, "Au 5d": 5, "Zn 3d": 1, "the rest": 27}, "states_at_the_fermi_level_per_eV_per_atom_of_its_element": {"Ru 4d": 0.9, "Au 5d": 0.063, "Zn 3d": 0.013}}, "ground_state": {"method": "r²SCAN", "program": "our DFT code", "energy_above_hull_meV_per_atom": 43, "magnetic_order": "none"}, "notes_on_the_results": {"notes": ["Within 1.5 eV of the Fermi level the density of states, per eV and atom and averaged over about 0.1 eV, is highest (0.87) at the lower end of that range. Within 1.5 eV of the Fermi level it is lowest (0.26) at +0.55 eV."]}, "run_times": {"this_property": ["Our DFT code, r²SCAN single point with density of states (6 atoms, 507 k-points, 3,174-point k-mesh for the density of states): 21 s on 4 vCPUs (AMD EPYC)."]}}